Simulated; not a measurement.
{"series": "Ions by the loss of CO from Ni(CO)L (L neutral), in the gas", "what_changes": "the ligand L", "about": "These values are gathered from the members' own records, and the series may have further members that aren't given here. A pair of members is compared in the methods that have both. The methods disagree on it if two put it in opposite orders, each by more than any stated margin, and it's otherwise too close to tell if one is within that margin. Signs are counted likewise. A percentage is null where the mean size is within the margin. Agreement between methods doesn't show that they're right.", "quantities": [{"quantity": "the threshold at 0 K of dissociative ionisation, in eV", "methods_and_checks": ["A threshold is the least energy that an electron has to bring for the parts at rest, with no barrier or resonance calculated, and a negative one means that the step gives out energy. Single points in PySCF, in a triple-zeta basis with diffuse functions (quadruple zeta for CCSD(T)), on ωB97X-D3(BJ) structures, with a shared spin–orbit shift and, unless the value is vertical, zero-point energy. A member may never have been made. Each ion has the lowest form that any start reached. Other isomers weren't searched for, and may lie lower. The check that follows covers only the members that are marked as within it. On 16 measured thresholds of dissociative ionisation (of halomethanes, three hydrides and three carbonyls), ωB97M-V is off by a mean of 0.25 eV (2.1%), which passes the limit of 3% that was set beforehand, as do its trends."], "members": [{"member": "e⁻ + Ni(C2H4)(CO) → Ni(C2H4)⁺ + CO + 2 e⁻ (L = C2H4, ethylene)", "note": "ωB97M-V is 0.82 eV from CCSD(T) for this value, so the main value is unsure. CCSD(T) is unsure, since its triples move it by 1.28 eV for this value.", "ωB97M-V": 8.22, "PBE0-D3(BJ)": 8.58, "r²SCAN-D4": 9.52, "B2GP-PLYP-D3(BJ)": 10.03, "CCSD(T)": 9.04}, {"member": "e⁻ + Ni(CO)2 → Ni(CO)⁺ + CO + 2 e⁻ (L = CO, carbonyl)", "note": "ωB97M-V is 0.83 eV from CCSD(T) for this value, so the main value is unsure. CCSD(T) is unsure, since its triples move it by 1.38 eV for this value.", "ωB97M-V": 8.81, "PBE0-D3(BJ)": 9.27, "r²SCAN-D4": 10.33, "B2GP-PLYP-D3(BJ)": 10.74, "CCSD(T)": 9.64}, {"member": "e⁻ + Ni(CO)(N2) → Ni(N2)⁺ + CO + 2 e⁻ (L = N2, dinitrogen)", "note": "ωB97M-V is 0.85 eV from CCSD(T) for this value, so the main value is unsure. CCSD(T) is unsure, since its triples move it by 1.34 eV for this value.", "ωB97M-V": 8.7, "PBE0-D3(BJ)": 9.2, "r²SCAN-D4": 10.3, "B2GP-PLYP-D3(BJ)": 10.58, "CCSD(T)": 9.55}, {"member": "e⁻ + Ni(CO)(CNMe) → Ni(CNMe)⁺ + CO + 2 e⁻ (L = CNMe, methyl isocyanide)", "note": "ωB97M-V is 0.89 eV from CCSD(T) for this value, so the main value is unsure. CCSD(T) is unsure, since its triples move it by 1.31 eV for this value.", "ωB97M-V": 7.65, "PBE0-D3(BJ)": 8.08, "r²SCAN-D4": 9.06, "B2GP-PLYP-D3(BJ)": 9.56, "CCSD(T)": 8.54}, {"member": "e⁻ + Ni(CO)(PF3) → Ni(PF3)⁺ + CO + 2 e⁻ (L = PF3, trifluorophosphine)", "note": "ωB97M-V is 0.78 eV from CCSD(T) for this value, so the main value is unsure. CCSD(T) is unsure, since its triples move it by 1.30 eV for this value.", "ωB97M-V": 8.69, "PBE0-D3(BJ)": 9.01, "r²SCAN-D4": 9.98, "B2GP-PLYP-D3(BJ)": 10.48, "CCSD(T)": 9.47}, {"member": "e⁻ + Ni(CO)(PH3) → Ni(PH3)⁺ + CO + 2 e⁻ (L = PH3, phosphine)", "note": "ωB97M-V is 0.90 eV from CCSD(T) for this value, so the main value is unsure. CCSD(T) is unsure, since its triples move it by 1.29 eV for this value.", "ωB97M-V": 7.87, "PBE0-D3(BJ)": 8.23, "r²SCAN-D4": 9.18, "B2GP-PLYP-D3(BJ)": 9.69, "CCSD(T)": 8.78}, {"member": "e⁻ + Ni(CO)(PMe3) → Ni(PMe3)⁺ + CO + 2 e⁻ (L = PMe3, trimethylphosphine)", "note": "ωB97M-V is 0.95 eV from CCSD(T) for this value, so the main value is unsure. CCSD(T) is unsure, since its triples move it by 1.30 eV for this value. Its own record has more doubts.", "ωB97M-V": 7.25, "PBE0-D3(BJ)": 7.55, "r²SCAN-D4": 8.45, "B2GP-PLYP-D3(BJ)": 9.16, "CCSD(T)": 8.19}], "agreement": {"margin": 0.05, "all methods": {"on_each_member's_sign": {"agree": 7, "disagree": 0}, "on_each_pair's_order": {"agree": 19, "disagree": 0, "too_close_to_tell": 2}}, "PBE0-D3(BJ) against ωB97M-V": {"on_each_member's_sign": {"agree": 7, "disagree": 0}, "on_each_pair's_order": {"agree": 20, "disagree": 0, "too_close_to_tell": 1}, "mean_difference": 0.39, "mean_absolute_difference_as_percent_of_the_mean_size": 4.8, "mean_absolute_difference_in_changes_between_members_as_percent_of_their_mean_size": 12.5}, "r²SCAN-D4 against ωB97M-V": {"on_each_member's_sign": {"agree": 7, "disagree": 0}, "on_each_pair's_order": {"agree": 19, "disagree": 0, "too_close_to_tell": 2}, "mean_difference": 1.38, "mean_absolute_difference_as_percent_of_the_mean_size": 16.8, "mean_absolute_difference_in_changes_between_members_as_percent_of_their_mean_size": 23.3}, "B2GP-PLYP-D3(BJ) against ωB97M-V": {"on_each_member's_sign": {"agree": 7, "disagree": 0}, "on_each_pair's_order": {"agree": 20, "disagree": 0, "too_close_to_tell": 1}, "mean_difference": 1.86, "mean_absolute_difference_as_percent_of_the_mean_size": 22.8, "mean_absolute_difference_in_changes_between_members_as_percent_of_their_mean_size": 9.3}, "CCSD(T) against ωB97M-V": {"on_each_member's_sign": {"agree": 7, "disagree": 0}, "on_each_pair's_order": {"agree": 20, "disagree": 0, "too_close_to_tell": 1}, "mean_difference": 0.86, "mean_absolute_difference_as_percent_of_the_mean_size": 10.5, "mean_absolute_difference_in_changes_between_members_as_percent_of_their_mean_size": 9.5}}}, {"quantity": "the threshold at 0 K of dissociative attachment, with the electron on what remains, in eV"}]}